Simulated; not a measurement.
{"formula": "V4AlC2S", "space_group": "P-6m2", "property": "optical response and colour of a metal", "method": {"name": "r²SCAN", "program": "dft", "known_error": "In our tests on 21 metals, its reflectance near 633 nm missed the measured one by 4 percentage points in the median, but by 19 to 28 in copper, TiN and AuAl₂, and in an earlier test by 38 in VN."}, "notes": ["The spectrum is that of independent particles, without local fields or spin–orbit coupling. The free electrons' damping isn't calculated, but taken as 0.1 eV. The transitions between bands are smeared by 0.1 eV, and their lifetimes, which would smooth peaks and dips, are left out.", "A reflectance is a flat surface's at normal incidence, and the colour is that of its mirror reflection in daylight. They and ε are means over polarisations. The film is free-standing and has that mean ε, and the sunlight is AM1.5G. The sphere is far smaller than the wavelength, and a value for a range is a mean over photon energy. The dip is the lowest clear local minimum from 390 to 750 nm, and its place is only rough.", "The lowest plasmon is taken as the first energy at which ε₁ rises through zero with an ε₂ under 2, or under 5 if that zero is sharp. The strongest peak of energy loss can lie far higher. Over 8 eV ε₁ often grazes zero, so the plasmon can be many eV wide, and another zero could have counted. Its energy hasn't been tested against measurement."], "values": {"unscreened_plasma_energy_of_free_electrons_eV": 3.83, "least_unscreened_plasma_energy_over_polarisations_eV": 1.99, "polarisation_of_plasmon_and_onset": "across c", "lowest_plasmon_eV": 22.77, "interband_onset_eV": null, "reflectance_percent": {"450 nm": 49, "550 nm": 49, "633 nm": 48, "650 nm": 48}, "permittivity_at_633_nm": {"ε1": 3.3, "ε2": 16}, "dip_in_reflectance": {"wavelength_nm": 580, "reflectance_percent": 47}, "interband_ε2": {"0.5 eV": 50, "0.75 eV": 53, "1 eV": 39, "1.25 eV": 33, "1.5 eV": 24, "2 eV": 16, "3 eV": 14, "5 eV": 14}, "colour_CIELAB": {"L*": 76, "a*": -4, "b*": -1, "C*": 4}, "sunlight_absorbed_by_an_opaque_piece_percent": 44, "daylight_through_a_10_nm_film_percent": 24, "width_of_hyperbolic_range_eV": 0.0, "absorption_of_a_small_sphere_in_water_um2_per_um3": {"400 to 700 nm": 14, "700 to 1350 nm": 5.6}, "mean_interband_ε2_from_800_to_2500_nm": 38}, "structure": {"cell": {"a": 3, "c": 11.855}, "sites": [["V", "2g", 0, 0, 0.3612], ["V", "2h", "1/3", "2/3", 0.1807], ["Al", "1a", 0, 0, 0], ["C", "2i", "2/3", "1/3", 0.2668], ["S", "1d", "1/3", "2/3", 0.5]], "relaxed_in": "r²SCAN", "starting_structure": "a calculated one from the Open Quantum Materials Database"}, "ground_state": {"method": "r²SCAN", "program": "dft", "energy_above_hull_meV_per_atom": 94, "magnetic_order": "none"}, "notes_on_the_results": {"notes": ["The free electrons' plasma energy is 3.83 eV (4.5 across c and 2.0 along c). The plasmon is given for light polarised across c, where the crystal conducts best. That polarisation's ε₁ first rises through zero at 1.43 eV, but with an ε₂ of 18 that is too damped to count as a plasmon. The lowest zero that is sharp, or has little loss, is the plasmon at 22.77 eV.", "Up to 8 eV, the mean ε₂ of the transitions between bands has local peaks of 22 at 2.4 eV and 15 at 5.7 eV. For light polarised across c, the ε₂ of the transitions between bands is already over 1 at 0.3 eV, the lowest energy that is looked at, so no onset is given. A clear window, in which it stays under 1 just above the plasmon, is looked for only where the plasmon lies under 5 eV.", "At 633 nm, by axis, ε is 6.3 + 14i across c and −2.8 + 20i along c. Depending on the polarisation, it reflects 43% across c and 57% along c, a contrast of 13 points by the unrounded values.", "The absorption of a small sphere of it in water has no strong, clear peak between 0.5 and 5 eV, but rises to 31 μm² per μm³ by 5 eV. The sphere's plasmon needs ε₁ near −3.5 and a small ε₂.", "From 1.43 eV to 2.12 eV, ε₁ is negative for one polarisation and positive for another, and that is the widest of several such stretches. But to count as hyperbolic it has to be larger in size than ε₂ in both, and no such range is 0.05 eV wide. Within that stretch it comes nearest at 1.83 eV, where ε is 3.3 + 15i across c and −4.7 + 22i along c."]}, "run_times": {"this_property": ["r²SCAN single point with independent-particle optics (8 atoms, 784 k-points, 88 bands, k·p interpolation between the k-points): 55 s on 4 vCPUs (AMD EPYC)."]}}